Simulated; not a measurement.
{"formula": "CoAs", "space_group": "P6_3/mmc", "property": "magnetic ground state among collinear orders", "method": {"name": "r²SCAN", "program": "dft", "known_error": "On metals of V to Ni other than oxides and halides in our tests, it told rightly whether a magnet has a net moment or is an antiferromagnet in 82 of 96, made strong magnets' net moments 14% too large on average, and gave moments to 13 of 22 that have no magnetic order. Its competing phases and elements may have used any of our builds. Put on one zero, their energies agreed within 0.13 meV per atom in nine of ten, but about one magnetic run in fifty ended in another state."}, "notes": ["The moments are spins alone, and a site's is that within a sphere whose radius is about 0.4 of its atom's shortest bond.", "r²SCAN puts the magnetic metals Cr, Fe and Co too low in energy beside many of their compounds, so one that has been made can seem unstable, most of all where that element is among its competing phases.", "Plain r²SCAN's moments in the antiferromagnetic metals that we tested were about right where the measured ones are large, but 1 to 2 μB too high where those are about 2 μB or less. Plain r²SCAN also gives moments, small or large, to many metals that have no magnetic order."], "caution": "Some of these results are doubtful; see the notes after them.", "structure": {"cell": {"a": 3.541, "c": 4.989}, "sites": [["Co", "2a", 0, 0, 0], ["As", "2c", "1/3", "2/3", 0.25]], "relaxed_in": "r²SCAN", "starting_structure": "a calculated one from the Materials Project"}, "values": {"magnetic_order": "antiferromagnetic", "kind_of_order_is_decided_in_this_method": true, "net_moment_μB_per_formula_unit": 0.0, "site_moments_μB": {"Co": [0.52, -0.52]}, "list_of_orders": [{"order": "the ground state's order (spins opposed in all of the Co–Co pairs at 2.49 Å)", "energy_meV_per_magnetic_atom": -3.3}, {"order": "no moments", "energy_meV_per_magnetic_atom": 0}]}, "ground_state": {"method": "r²SCAN", "program": "dft", "energy_above_hull_meV_per_atom": 43}, "notes_on_the_results": {"notes": ["By their coarse meshes of k-points, the list's energies can be several meV off.", "Another structure of this formula, a measured one (COD 9007662) in space group Pnma, lies 26 meV per atom below the crystal.", "Spins are opposed in all of the Co–Co pairs at 2.49 Å and in 2/3 at 3.54 Å. The spins form alternating (102) layers, 1.9 Å apart. DFT often gives a metal weak moments that the real one lacks, so this one's may not be real.", "This is the lowest state found from eight collinear starts. The list's distances and energies, per Co, are from rougher runs with fewer k-points, on the structure relaxed from parallel spins. With the two compared states relaxed and with the full k-points, this state lies 4.5 meV per Co below the state without moments.", "In its magnetic order, a distortion strains the crystal by up to 0.2%, which is averaged out in the structure that is given."]}}